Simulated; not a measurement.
{"formula": "Nb2NiRh", "space_group": "P4/mmm", "property": "orbital make-up of the electronic states", "method": {"name": "r²SCAN, with Löwdin's projections of the states", "program": "our DFT code", "known_error": "In our tests on 61 crystals, our DFT code and VASP agreed within 0.05 eV on a centre and 1 point on a share nine times in ten, but another choice of orbitals often changes a share by 10 to 60% of itself, and typically moves a centre by 0.1 eV, or by 0.3 for an early metal's d and 0.7 for a metal's p."}, "notes": ["Our DFT code projects the states on free atoms' orbitals, made orthogonal by Löwdin's method, and our own script averages over energy, so counts and shares are approximate.", "A shell's centre is the mean energy of the middle 80% of its filled states, over all its element's atoms, and its marks are the means around their 10% and 90% points. Its count includes its share of the bonds, so a formally empty shell has one too.", "Energies are from the Fermi level, and states are counted down to −12 eV, or −17 for Nb 4d. A shell may have gaps between its marks, so its centre is a mean and needn't be a level. Weight in a distant band can pull a mark far out, and the centre too.", "Densities of states are of both spins, and are converged to about 5%, except beside narrow peaks and in dips. Those at the Fermi level are averaged over about 0.1 eV, so beside a steep edge they take in its tail.", "The rest of the states lies in shells that aren't named, such as most elements' outer s, or in no orbital, as between the atoms. Most metals' empty p shells aren't projected on, so their neighbours' counts and shares take in part of that weight."], "values": {"filled_shells": {"Nb 4d": {"electrons_per_atom": 4.3, "centre_eV": -2.45, "lower_mark_eV": -4.7, "upper_mark_eV": -0.4}, "Ni 3d": {"electrons_per_atom": 8.7, "centre_eV": -2.0, "lower_mark_eV": -3.6, "upper_mark_eV": -0.9}, "Rh 4d": {"electrons_per_atom": 8.2, "centre_eV": -3.19, "lower_mark_eV": -4.6, "upper_mark_eV": -1.2}}, "states_at_the_fermi_level_per_eV_per_atom": 0.89, "mean_states_per_eV_per_atom_in_ranges_from_the_fermi_level": {"−1.5 to 0 eV": 1.18, "−0.3 to 0 eV": 0.83, "0 to 0.3 eV": 0.78, "0 to 1.5 eV": 0.74}, "shares_at_the_fermi_level_percent": {"Nb 4d": 56, "Ni 3d": 20, "Rh 4d": 14, "the rest": 10}, "states_at_the_fermi_level_per_eV_per_atom_of_its_element": {"Nb 4d": 0.99, "Ni 3d": 0.72, "Rh 4d": 0.48}}, "structure": {"cell": {"a": 3.917, "c": 3.869}, "sites": [["Nb", "2e", 0, 0.5, 0.5], ["Ni", "1a", 0, 0, 0], ["Rh", "1c", 0.5, 0.5, 0]], "relaxed_in": "r²SCAN", "starting_structure": "a calculated one from the Alexandria database"}, "ground_state": {"method": "r²SCAN", "program": "our DFT code", "energy_above_hull_meV_per_atom": 55, "magnetic_order": "none"}, "notes_on_the_results": {"notes": ["Within 1.5 eV of the Fermi level the density of states, per eV and atom and averaged over about 0.1 eV, is highest (1.59) at −1.15 eV. Within 1.5 eV of the Fermi level it is lowest (0.58) at +0.75 eV."]}, "run_times": {"this_property": ["Our DFT code, r²SCAN single point with density of states (4 atoms, 9×9×9 k-mesh, 17×17×17 k-mesh for the density of states): 19 s on 4 vCPUs (AMD EPYC)."]}}